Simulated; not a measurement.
{"formula": "KAg3ZrS4", "space_group": "P-43m", "property": "spin–orbit splittings at the band edges", "method": {"name": "r²SCAN with spin–orbit coupling", "program": "dft", "known_error": "In our tests on 11 semiconductors with no atom heavier than tellurium, r²SCAN's split-off energies were typically 5% under the measured ones (in Carrier and Wei, arXiv:cond-mat/0403409), while its gaps are usually too narrow, and its spin splittings have had only one test against measurement (Sakano et al., arXiv:1205.3005)."}, "notes": ["The bands, and so the gap, were made self-consistent with spin–orbit coupling, with no atom moved.", "The remaining notes are on the crystal's structure and ground state.", "r²SCAN+rVV10 puts Cu's and Ag's filled d levels too high, so such a compound's gap is typically 0.6 to 1.1 eV too narrow, and can close."], "structure": {"cell": {"a": 6.224}, "sites": [["K", "1a", 0, 0, 0], ["Ag", "3c", 0, 0.5, 0.5], ["Zr", "1b", 0.5, 0.5, 0.5], ["S", "4e", 0.2764, 0.2764, 0.2764]], "relaxed_in": "r²SCAN+rVV10", "starting_structure": "a calculated one from the Open Quantum Materials Database"}, "values": {"r²SCAN_gap_without_the_coupling_eV": 1.73, "r²SCAN_gap_with_the_coupling_eV": 1.68, "valence_top_at": "R", "conduction_bottom_at": "Γ", "valence_split_off_energy_eV": 0.071, "valence_spin_splitting_meV": 0, "valence_spin_splitting_coefficient_α_eV_Å": "under 0.05", "conduction_spin_splitting_meV": 0, "conduction_spin_splitting_coefficient_α_eV_Å": "under 0.05"}, "ground_state": {"method": "r²SCAN+rVV10", "program": "dft", "energy_above_hull_meV_per_atom": 75, "magnetic_order": "none"}, "notes_on_the_results": {"notes": ["Without the coupling, the valence edge at R is a threefold level. With it, the edge there is twofold, counting spins, and a fourfold level lies 71 meV lower, which is the split-off energy. The coupling has the reverse of its sign in p orbitals, so papers often give this energy a minus sign.", "Without the coupling, the conduction edge isn't a threefold level that lies clear of the other bands, so it gets no split-off energy.", "Spins at the valence edge: the band's two branches lie within 1 meV of each other. Near R they have no splitting that is linear in k, or one with a coefficient under 0.05 eV Å.", "Spins at the conduction edge: the band's two branches lie within 1 meV of each other. Near Γ they have no splitting that is linear in k, or one with a coefficient under 0.05 eV Å."]}, "run_times": {"this_property": ["r²SCAN single point, 2 runs (9 atoms): 10 s (54 k-points) and 12 s (256 k-points) on 4 vCPUs (Intel Xeon).", "r²SCAN single point with band energies, 2 runs (9 atoms, 54 k-points): 6 s (bands at 19 k-points) and 13 s (bands at 4 k-points) on 4 vCPUs.", "r²SCAN+SOC single point with band energies (9 atoms, 54 k-points, with a search for the band edges over many further k-points): 30 s on 16 vCPUs (Intel Xeon).", "Together these used 11 vCPU-minutes."]}}